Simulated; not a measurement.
{"formula": "LiMnI3", "space_group": "C2/m", "property": "one free layer's structure and bands, and the energy to peel it off the crystal", "method": {"name": "r²SCAN+U+rVV10 (U = 1.7 eV on Mn), with HSE06 for the gap that is marked so", "program": "dft", "known_error": "Layers with moments or a Hubbard U are all but untested against measurement, and in our tests of r²SCAN+rVV10 on others its exfoliation energies lay within the wide scatter of measurements for three crystals and 35% under the one measurement for a fourth, the gaps of 11 monolayers were on average a fifth narrower than tunnelling spectra give on a substrate (which itself narrows them), and the ionisation energies of three dichalcogenides were within 0.15 eV of the usual values on a substrate, so that with the narrow gaps their affinities came out 0.4 to 0.6 eV too large, while wide-gap BN's ionisation energy was 1.5 eV too small. Those tests were all without HSE06."}, "notes": ["The gap is called direct or indirect in the zone of the layer's magnetic cell.", "Here k is in the reciprocal vectors of the layer's cell.", "The layer's gap and levels depend on the Hubbard U, and on the program: in our tests on three such layers, two programs' gaps differed by 0.03 to 0.5 eV.", "The layer's other figures leave out spin–orbit coupling.", "The free layer keeps the order of spins that it has within the crystal, and no other was tried.", "The shortest contact between the crystal's layers is I–I.", "The layer was relaxed with about 14 Å of vacuum between its images, keeping its symmetry, and wasn't tested for distortions or unstable vibrations. Its cell is converged to about 0.3% by its stress, with any steps made between relaxations in fixed cells.", "The space group and the ground state are the bulk crystal's, as are the sizes of the errors in the later notes, though their warnings about the method hold for the layer too.", "The remaining notes are on the crystal's structure and ground state.", "In our tests on five chlorides and bromides, the gap in r²SCAN with a U was up to 1.5 eV too narrow.", "With spin–orbit coupling a gap in r²SCAN+U+rVV10 is usually too narrow, so it needn't be nearer the real one than the gap without.", "r²SCAN+U+rVV10 can choose the wrong magnetic order, or give one to a crystal that really has none."], "caution": "Some of these results are doubtful; see the notes after them.", "structure": {"free_layer": {"layer_group_in_its_standard_setting": "p-1", "cell": {"a": 7.489, "b": 8.488, "gamma": 106.45}, "columns": ["element", "x", "y", "height_Å", "moment_within_its_sphere_μB"], "atoms": [["Li", 0.1785, 0.1689, -1.197, 0.0], ["Li", 0.1785, 0.6689, -1.197, 0.0], ["Li", 0.8215, 0.3311, 1.197, 0.0], ["Li", 0.8215, 0.8311, 1.197, 0.0], ["Mn", 0.612, 0.0274, -3.429, -4.5], ["Mn", 0.612, 0.5274, -3.429, 4.5], ["Mn", 0.388, 0.4726, 3.429, -4.5], ["Mn", 0.388, 0.9726, 3.429, 4.5], ["I", 0.7166, 0.3036, -4.95, 0.0], ["I", 0.7166, 0.8036, -4.95, 0.0], ["I", 0.24, 0.4344, -3.037, 0.02], ["I", 0.24, 0.9344, -3.037, -0.02], ["I", 0.7822, 0.0702, -0.975, -0.01], ["I", 0.7822, 0.5702, -0.975, 0.01], ["I", 0.2178, 0.4298, 0.975, -0.01], ["I", 0.2178, 0.9298, 0.975, 0.01], ["I", 0.76, 0.0656, 3.037, 0.02], ["I", 0.76, 0.5656, 3.037, -0.02], ["I", 0.2834, 0.1964, 4.95, 0.0], ["I", 0.2834, 0.6964, 4.95, 0.0]], "relaxed_in": "r²SCAN+U+rVV10 (U = 1.7 eV on Mn)"}, "bulk_crystal": {"cell": {"a": 14.365, "b": 4.244, "c": 11.708, "beta": 94.16}, "sites": [["Li", "4i", 0.1546, 0, 0.3985], ["Mn", "4i", 0.4267, 0, 0.2064], ["I", "4i", 0.1345, 0, 0.9226], ["I", "4i", 0.354, 0, 0.4166], ["I", "4i", 0.3853, 0, 0.7594]], "relaxed_in": "r²SCAN+U+rVV10 (U = 1.7 eV on Mn)", "starting_structure": "a calculated one from the Alexandria database"}}, "values": {"exfoliation_energy_meV_per_Å2": 12.9, "exfoliation_energy_meV_per_atom": 39, "layer_band_gap_eV": 3.77, "layer_gap_is_direct": null, "layer_least_direct_gap_eV": 3.78, "layer_least_direct_gap_at": "k = (0.5, 0)", "layer_band_gap_hse06_eV": 4.43, "layer_band_gap_with_spin_orbit_eV": 3.62, "layer_ionisation_energy_eV": 6.73, "layer_electron_affinity_eV": 2.96, "layer_magnetic_order": "antiferromagnetic", "layer_thickness_between_outermost_nuclei_Å": 9.9, "layer_strain_when_freed_percent": 0.0, "layer_spacing_in_the_crystal_Å": 11.68, "shortest_contact_between_layers_Å": 4.23}, "ground_state": {"method": "r²SCAN+U+rVV10", "program": "dft", "energy_above_hull_meV_per_atom": 57, "magnetic_order": "antiferromagnetic"}, "notes_on_the_results": {"notes": ["The layer's gap comes out indirect, with its valence top at k = (0, 0.5) and its conduction bottom at Γ, but by under 0.1 eV, too little for the method to settle.", "In HSE06, by the DFT code, at the same positions and without spin–orbit coupling, the layer's gap is 4.43 eV. The crystal's gap in HSE06 is 4.19 eV.", "In the DFT code's r²SCAN+U+rVV10, the layer's gap is 3.62 eV with spin–orbit coupling and 3.77 eV without. The edges weren't searched for, so the gap with it may be narrower. The run with the coupling was started with the spins along the layer's normal.", "The cell given is the layer's magnetic one, with 2 times the area of its chemical cell.", "The remaining notes are on the crystal's structure and ground state.", "Learned potentials relaxed some other structures of this formula and put them higher, and DFT didn't calculate them, so one may still be lower.", "The ground state's band edges weren't searched for again with spin–orbit coupling, so its gap with that may be too wide."]}, "run_times": {"this_property": ["r²SCAN+U+rVV10 single point, 8 runs (20 atoms, spin-polarised): from 10 s (9 k-points, cell with vacuum) to 40 s (3×3×3 k-mesh) on 16 vCPUs, summing to 2.4 min.", "r²SCAN+U+rVV10 relaxation in a fixed cell, 4 runs (20 atoms, 9 k-points, spin-polarised, cell with vacuum): from 22 s to 42 s (both of those: 5 steps) on 16 vCPUs, summing to 1.9 min.", "r²SCAN+U+rVV10 single point with band energies, 5 runs (20 atoms, spin-polarised, cell with vacuum): from 28 s (6 k-points, bands at 13 k-points) to 1.8 min (9 k-points, bands at 61 k-points) on 16 vCPUs (AMD EPYC), summing to 6.9 min.", "HSE06 single point with band energies, 2 runs (20 atoms, spin-polarised): 33 s (8 k-points, bands at 3 k-points) and 1.7 min (6 k-points, bands at 6 k-points, cell with vacuum) on 32 vCPUs (AMD EPYC).", "r²SCAN+U+rVV10+SOC single point with band energies (20 atoms, 6 k-points, bands at 13 k-points, cell with vacuum): 66 s on 16 vCPUs (AMD EPYC).", "Together these used 4.5 vCPU-hours."]}}